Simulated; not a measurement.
{"formula": "KSn2Cl5", "space_group": "I4/mcm", "property": "lattice thermal conductivity", "of": {"temperature_K": 300}, "method": {"name": "the phonons' Boltzmann equation with three-phonon, four-phonon and isotope scattering, and wave-like tunnelling between branches, on forces from r²SCAN+rVV10", "program": "The DFT code, phono3py 4.13 and FourPhonon 1.3, with our own scripts for the force constants", "known_error": "In our tests near 300 K, some in PBEsol, crystals that were too anharmonic for this method or had imaginary modes came out at 0.3 to 4 times the measured value."}, "notes": ["The crystal is taken as perfectly ordered, and any mixing of its elements on one kind of site, as in a solid solution, would usually lower the conductivity, and greatly if their masses differ widely.", "An element's sites are numbered in the order in which the structure lists them.", "Wavevectors q are in the reciprocal axes of the conventional cell.", "The values leave out spin–orbit coupling.", "The remaining notes are on the crystal's structure and ground state.", "The gap of a halide in r²SCAN+rVV10 is typically 25 to 35% too narrow, by our tests."], "caution": "Some of these results are doubtful; see the notes after them.", "values": {"conductivity_W_per_m_K": null}, "structure": {"cell": {"a": 7.92, "c": 13.712}, "sites": [["K", "4a", 0, 0, 0.25], ["Sn", "8h", 0.1723, 0.6723, 0], ["Cl", "4c", 0, 0, 0], ["Cl", "16l", 0.168, 0.668, 0.3626]], "relaxed_in": "r²SCAN+rVV10", "starting_structure": "a calculated one from the Materials Project"}, "ground_state": {"method": "r²SCAN+rVV10", "program": "dft", "energy_above_hull_meV_per_atom": 0, "magnetic_order": "none"}, "notes_on_the_results": {"notes": ["The conductivity isn't settled, since at 300 K the calculated widths of its phonons are on average 19.6% of their frequencies, counting none as over 100%, and we trust this perturbation theory only up to 8%. Without four-phonon scattering, whose calculated rates are unsure once they are so high, the mean width would be 10.5%. The fitted force constants give no imaginary phonon.", "The solution itself came to 0.40 W/(m K), as a mean over directions. That and the figures below may be far off, and count as no values. In our tests, crystals that were too anharmonic mostly came out at 0.4 to 0.9 times their measured conductivities, but CuI at 4 times. The force constants were fitted to the forces in 68 randomly displaced supercells, with Born charges found by perturbation theory with r²SCAN.", "By direction, the solution came to 0.44 W/(m K) in the plane of a and b, and 0.34 along c.", "The heat capacity is 1.49 MJ/(m³ K). In displacements as large as classical thermal motion's, the cubic forces are 25% of the harmonic ones. The strongest bonds set that figure, which says little of a loosely held atom. Over all the modes, most of which carry little heat, the phonons' widths are on average 19.6% of their frequencies, and would be 10.5% without four-phonon scattering. Four-phonon collisions make 34% of the scattering of those that carry the heat.", "Half of the heat is carried by phonons below 71 cm⁻¹, and nine tenths below 215, in a spectrum that reaches 268. Half is carried by free paths of over 0.62 nm, in modes that hold 6.8% of the heat capacity. Half is carried by phonons that are faster than 1.2 km/s, and half by those that live longer than 0.53 ps. These medians follow whichever modes still carry the heat, so more scattering can raise them.", "By frequency, in steps of 25 cm⁻¹ from zero, the shares of the heat are 21, 21, 10, 16, 8, 4, 5, 1, 6 and 6%, with 2% above 250. By branch, counted from the lowest at each wavevector, the first 6 carry 6, 12, 19, 2, 1 and 1%, and the other 42 together 58%.", "These are the 8 modes with the largest shares of the heat on this mesh of 490 wavevectors, each with its number of equivalent wavevectors, its frequency, speed and lifetime, and their joint share: branch 3 at q = (0, 0, 1/5), ×2, 13 cm⁻¹, 2.6 km/s, 14 ps, 3.9%; branch 1 at q = (1/7, 0, 0), ×4, 10 cm⁻¹, 1.6 km/s, 9.7 ps, 2.8%; branch 3 at q = (1/7, 0, 0), ×4, 19 cm⁻¹, 3.1 km/s, 2.4 ps, 2.6%; branch 3 at q = (1/7, 0, 1/5), ×8, 23 cm⁻¹, 2.8 km/s, 1.7 ps, 2.3%; branch 3 at q = (1/7, 1/7, 1/5), ×8, 30 cm⁻¹, 2.7 km/s, 1.6 ps, 1.9%; branch 3 at q = (1/7, 1/7, 0), ×4, 28 cm⁻¹, 2.9 km/s, 1.8 ps, 1.4%; branch 3 at q = (1/7, 0, 2/5), ×8, 29 cm⁻¹, 2.1 km/s, 2.1 ps, 1.3%; branch 3 at q = (0, 0, 2/5), ×2, 25 cm⁻¹, 2.3 km/s, 5.5 ps, 1.0%. The modes nearest Γ also stand for the longer waves that the mesh misses, so their shares, and those of the lowest frequencies, depend on the mesh. The four-phonon rates are sampled at random, so the lifetime and share of a mode that is scattered mostly that way can be far off.", "It would be 27% higher without four-phonon scattering, the same with one isotope of each element, and the same by relaxation times, which treat every collision as resisting the flow. Tunnelling between modes gives 65% of it, or 0.26 W/(m K), which is left out of the shares of the heat above. Our own correction for the longest sound waves, which phono3py's mesh samples poorly, gives 2% of the conductivity. In grains of 100 nm, whose walls scatter every phonon, it is 0.40 W/(m K), or 100% as much. That includes 0.26 W/(m K) of tunnelling, which was calculated again with the walls' scattering added to the modes' widths. Of the heat in those grains, tunnelling aside, half is carried below 74 cm⁻¹ and nine tenths below 216, and the lowest three branches carry 36%. With tunnelling, the conductivity within such a grain is 0.43 W/(m K) along a, 0.43 along b and 0.33 along c. Tunnelling isn't calculated again for the mean values without four-phonon scattering and with one isotope of each element, but is held at 0.26 W/(m K).", "By the fitted force constants, the lowest optical mode at Γ is 33 cm⁻¹, moving the atoms mostly perpendicular to c, with 50% of its kinetic energy on Sn and 44% on Cl (24% on Cl2 and 21% on Cl1); and the lowest mode of the waves that double the cell, at q = (1/2, 1/2, 0), is 20 cm⁻¹, moving the atoms mostly perpendicular to c, with 94% of its kinetic energy on Sn. Under 40 cm⁻¹ the fit can be off by tens of cm⁻¹, and can hide a weak instability. A mode can be low because its atoms are heavy, so these shares needn't show which atom is held most loosely.", "At 300 K its phonons are strongly damped. Heat then also shifts their frequencies, which is left out, and can change the value by a third or more.", "A separate calculation of its harmonic spectrum, by frozen waves, found no imaginary mode at its own wavevectors."]}, "run_times": {"this_property": ["Drawing of randomly displaced supercells: 2 s on 4 vCPUs (AMD EPYC).", "r²SCAN+rVV10 single point, 72 runs: from 7 s (48 atoms, 4 k-points) to 51 s (80 atoms, 4 k-points) on 16 vCPUs, summing to 15 min.", "r²SCAN DFPT permittivity and Born charges with their ground state (16 atoms, 3×3×3 k-mesh, further k-points of its own for the field's response): 10 s on 16 vCPUs (AMD EPYC).", "phono3py and FourPhonon, phonon Boltzmann transport with three-phonon scattering and randomly sampled four-phonon processes, after a fit of force constants to given forces (16 atoms, 490 three-phonon q-points): 4.0 min on 16 vCPUs (AMD EPYC).", "Together these used 5.0 vCPU-hours."]}}